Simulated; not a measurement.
{"formula": "Li4Ta3NbO12", "space_group": "R3", "property": "effective masses", "method": {"name": "r²SCAN without spin–orbit coupling or phonons, as the bare bands' conductivity masses, averaged over each edge's carriers at 300 K", "program": "The DFT code and BoltzTraP2 26.3.1", "known_error": "We have no test on bands as narrow as its holes', whose masses depend strongly on the functional, and whose real carriers often hop as small polarons, while in our tests the electrons' masses of 12 semiconductors were 8% off HSE06's."}, "notes": ["A carrier's mass is the harmonic mean over directions.", "The distance to the next band is the least at one k-point, among the states within 0.1 eV of the edge.", "Spin–orbit coupling on its heavy atoms can change the masses markedly.", "The calculated cell is nearly 2 copies of a smaller one. That folds the bands, so the next band can be the same one, brought from another wavevector.", "The remaining notes are on the crystal's structure and ground state.", "In a wide-gap oxide of Ti, V, Nb, Ta, Mo or W, the gap in r²SCAN is typically 0 to 15% below the measured edge of absorption, by our tests."], "structure": {"cell": {"a": 5.136, "c": 27.638}, "sites": [["Li", "3a", 0, 0, 0], ["Li", "3a", 0, 0, 0.2489], ["Li", "3a", 0, 0, 0.4987], ["Li", "3a", 0, 0, 0.7482], ["Ta", "3a", 0, 0, 0.1405], ["Ta", "3a", 0, 0, 0.3905], ["Ta", "3a", 0, 0, 0.8904], ["Nb", "3a", 0, 0, 0.6402], ["O", "9b", 0.0459, 0.7025, 0.3567], ["O", "9b", 0.0469, 0.3439, 0.1067], ["O", "9b", 0.0469, 0.3436, 0.6066], ["O", "9b", 0.0471, 0.703, 0.8567]], "relaxed_in": "r²SCAN", "starting_structure": "an ordered model of a disordered alloy, made by putting other elements into a structure from the Materials Project or the Crystallography Open Database and relaxing it with the learned potential PET-OMat"}, "values": {"electron_mass_mₑ": 2.2, "electron_masses_by_direction_mₑ": {"in the ab plane": 3.4, "along c": 1.3}, "electron_density_of_states_mass_mₑ": 8.3, "effective_density_of_conduction_states_at_300_K_per_cm3": 6e+20, "distance_to_the_next_conduction_band_eV": 0.0, "hole_mass_mₑ": 3.9, "hole_masses_by_direction_mₑ": {"in the ab plane": 3.2, "along c": 7.0}, "hole_density_of_states_mass_mₑ": 6.2, "effective_density_of_valence_states_at_300_K_per_cm3": 3.9e+20, "distance_to_the_next_valence_band_eV": 0.0}, "ground_state": {"method": "r²SCAN", "program": "dft", "energy_above_hull_meV_per_atom": 1, "magnetic_order": "none"}, "run_times": {"this_property": ["r²SCAN single point with band energies, 6 runs (20 atoms, 49 k-points): from 9 s (bands at 46 k-points) to 38 s (bands at 320 k-points) on 16 vCPUs, summing to 2.1 min.", "r²SCAN single point with band energies (20 atoms, 49 k-points, bands at 2 k-points): 9 s on 4 vCPUs (AMD EPYC).", "BoltzTraP2, band interpolation and Boltzmann transport (20 atoms, 11 bands, 635 irreducible k-points): 55 s on 4 vCPUs (AMD EPYC).", "Together these used 39 vCPU-minutes."]}}